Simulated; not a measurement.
{"material": "amorphous Ti₃₉Zr₃₂W₂₉", "nominal_atomic_percent": {"Ti": 39.0, "W": 29.0, "Zr": 32.0}, "how_its_cells_were_made": "The learned potential PET-MAD-S 1.6 cooled 6 melts of about 100 atoms (starting temperature 2100 to 2500 K) at 17 to 50 K/ps, with its pressure corrected to DFT's, to 45% of their starting temperature, and then to 300 K in a few ps. VASP, in r²SCAN at one k-point, without spin, then relaxed each glass's atoms and volume at 0 K. So fast a quench leaves more disorder than a real glass has, and the composition may really crystallise or unmix.", "cell": "Number 1 of 6. One cell's values scatter about the glass's.", "atoms_in_the_cell": {"Ti": 39, "W": 29, "Zr": 32}, "structure": {"method": "A learned potential's quench, relaxed in r²SCAN by VASP.", "cubic_cell_side_angstrom": 12.344, "positions_angstrom": {"Ti": [[0.94, 5.88, 6.15], [10.8, 6.53, 10.16], [10.26, 5.62, 1.03], [11.01, 4.72, 7.72], [11.33, 3.62, 5.37], [1.63, 9.72, 11.15], [0.77, 5.21, 9.24], [0.09, 7.48, 12.18], [10.9, 1.74, 7.92], [2.29, 8.17, 7.05], [3.76, 10.38, 0.15], [4.47, 2.47, 3.52], [9.05, 4.29, 3.34], [8.88, 7.09, 3.0], [7.23, 5.33, 1.32], [7.74, 8.3, 6.68], [2.48, 2.5, 1.31], [6.55, 9.86, 8.58], [9.6, 8.04, 12.21], [0.1, 1.71, 11.95], [5.62, 11.36, 10.94], [4.8, 12.28, 7.49], [4.12, 8.17, 10.32], [9.12, 6.21, 5.71], [10.29, 1.43, 3.65], [10.16, 8.82, 4.71], [3.71, 2.87, 8.07], [12.1, 10.9, 3.19], [6.59, 8.67, 11.3], [6.42, 5.41, 6.92], [5.37, 1.55, 9.88], [5.88, 4.43, 9.58], [9.31, 9.92, 2.0], [6.76, 2.63, 1.91], [5.14, 9.87, 6.04], [9.68, 1.32, 10.68], [1.42, 11.77, 0.95], [4.76, 0.47, 1.13], [0.6, 8.6, 4.69]], "W": [[11.26, 9.11, 10.12], [7.19, 11.5, 6.27], [0.44, 2.53, 9.39], [9.35, 11.39, 4.24], [7.22, 0.94, 12.09], [4.93, 7.59, 6.99], [0.24, 1.48, 2.35], [7.84, 0.03, 2.17], [7.64, 3.49, 11.53], [11.21, 6.17, 4.16], [1.21, 3.36, 7.01], [1.24, 7.72, 9.54], [2.57, 0.57, 3.29], [8.06, 6.02, 11.02], [3.24, 1.61, 5.76], [8.79, 8.37, 9.48], [6.27, 10.56, 1.14], [11.62, 9.99, 0.34], [1.55, 9.08, 1.85], [11.37, 8.12, 2.29], [6.36, 7.12, 9.07], [9.19, 0.75, 6.23], [6.55, 4.17, 4.17], [11.7, 3.89, 2.79], [5.41, 6.12, 11.63], [7.76, 1.69, 4.22], [11.47, 10.87, 5.72], [8.69, 5.9, 8.4], [7.29, 8.04, 1.3]], "Zr": [[1.76, 3.57, 4.07], [7.05, 9.6, 3.83], [1.21, 6.31, 2.48], [7.7, 0.18, 8.87], [1.87, 0.57, 8.04], [11.11, 7.74, 7.41], [9.66, 2.67, 1.04], [0.59, 10.15, 7.98], [3.94, 4.68, 5.66], [10.51, 12.32, 1.01], [6.15, 6.84, 4.18], [4.53, 7.86, 1.45], [2.36, 10.97, 5.55], [0.31, 1.02, 5.36], [3.54, 10.25, 8.84], [6.08, 2.19, 6.54], [8.74, 10.71, 11.32], [3.83, 10.19, 3.04], [8.67, 3.59, 6.18], [10.47, 3.93, 10.56], [3.25, 7.47, 4.5], [3.51, 5.89, 8.65], [0.42, 4.39, 0.17], [2.7, 3.42, 10.65], [5.42, 12.27, 4.21], [2.66, 6.3, 11.95], [11.87, 11.89, 10.24], [9.68, 10.59, 7.84], [4.29, 5.02, 2.34], [5.04, 3.3, 12.21], [2.81, 0.44, 10.95], [8.27, 3.07, 8.81]]}}, "density": {"method": "The volume that VASP's r²SCAN gave after the learned potential's quench.", "known_error": "Against 31 measured amorphous metals it was 3% high on average, and its root-mean-square error in a change was 9%.", "g_per_cm3": 8.93}, "resistivity": {"method": "Calculated by the Kubo–Greenwood formula, in r²SCAN without spin, by our plane-wave PAW DFT code, at 500 eV on a shifted 3×3×3 mesh. The formula's delta function is broadened to a half-width of 0.1 eV at 1/e of its height. The conductivity is averaged over the axes. The structure is VASP's relaxed one, with no thermal motion, so the temperature enters only by the Fermi function. Spin–orbit coupling, localisation beyond the cell, and a real sample's impurities, voids and surfaces are left out.", "known_error": "It narrowly missed our bar on 93 measured amorphous metals with under 40% of Mn, Fe and Co. It was about 10% low on average, and the root-mean-square error of the logarithm was 26% (32% among films), against 53% for one constant. By a split made afterwards, the 71 that are based on transition metals give 21% against 28%, with 83% of clearly different pairs in the right order, where our bar is 85%. All ten that measure over 300 µΩ cm came out at 0.4 to 0.7 of that. Only one of the 93 held nitrogen, and none was a boride or phosphide of an early transition metal.", "cautions": ["Some of these results are doubtful; see the notes after them."], "at_300_k_microohm_cm": 145.0, "at_other_broadenings_microohm_cm": {"0.05 eV": 145.0, "0.2 eV": 144.0, "0.4 eV": 138.0}, "notes_on_the_results": {"cautions": ["In this cell, the program found no broadening at which the conductivity is level at 300 K.", "Among the checked alloys that were calculated at 100 to 200 µΩ cm, one constant did as well as this method (22%), so a small difference from another such alloy may not be real."]}}, "density_of_states": {"method": "Our sums over the same levels, in r²SCAN without spin, by our plane-wave PAW DFT code, each broadened by exp(−x²/s²) with s = 0.15 eV, and counting both spins.", "known_error": "It wasn't checked against measurements. A measured Sommerfeld coefficient is larger than the bare one, by the electrons' coupling to vibrations and spins.", "at_the_fermi_level_per_ev_and_atom": 1.1}, "run_times": ["r²SCAN ground state and Kubo–Greenwood sums in our DFT code (100 atoms): 357 s on 16 vCPUs (AMD EPYC)."]}